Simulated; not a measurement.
{"title": "CH₃* + H* → CH₄(g), at the two atoms of the upper terrace's last dimer (Si–CH₃ and Ge–H) on otherwise H-covered Si(001)-2×1 with rebonded SB steps", "sort": "recombinative desorption", "process": "epitaxy on Si from the vapour, or its doping, pretreatment or contamination", "equation": "CH₃* + H* → CH₄(g)", "surface": "H-covered Si(001)-2×1 with rebonded SB steps: a strip of the top layer, three dimers long, that repeats every eight surface spacings. The steps cross its dimer rows, and the lower terrace's first atoms are bonded to their edges. Each dangling bond bears H, except at the reacting site. The site is the two atoms of the upper terrace's last dimer (Si and Ge), of which the first bears CH₃ and the second H. In the equation, * marks a group on the surface.", "series": [{"series": "recombinative desorption, as the reaction changes (crystal: Si; face: (001)-2×1 with rebonded SB steps; cover of the other sites: H; site: the two atoms of the upper terrace's last dimer; site's atoms: Si and Ge)", "what_changes": "the reaction", "here": "CH₃* + H* → CH₄(g), at the two atoms of the upper terrace's last dimer (Si–CH₃ and Ge–H)"}, {"series": "recombinative desorption, as the site changes (reaction: CH₃* + H* → CH₄(g); crystal: Si; face: (001)-2×1 with rebonded SB steps; cover of the other sites: H; site's atoms: Si and Ge)", "what_changes": "the site", "here": "at the two atoms of the upper terrace's last dimer (Si–CH₃ and Ge–H)"}, {"series": "recombinative desorption, as the site's atoms change (reaction: CH₃* + H* → CH₄(g); crystal: Si; face: (001)-2×1 with rebonded SB steps; cover of the other sites: H; site: the two atoms of the upper terrace's last dimer)", "what_changes": "the site's atoms", "here": "at the two atoms of the upper terrace's last dimer (Si–CH₃ and Ge–H)"}, {"series": "recombinative desorption, as the cover of the other sites changes (reaction: CH₃* + H* → CH₄(g); crystal: Si; face: (001)-2×1 with rebonded SB steps; at the two atoms of the upper terrace's last dimer (Si–CH₃ and Ge–H))", "what_changes": "the cover of the other sites", "here": "H"}], "method": {"slab": "The slab has 7 atomic layers, and was built at the bulk's r²SCAN+rVV10 lattice constants. Its lowest two layers are held, as is the underside's ending of H. The top's reconstruction and cover were chosen, and weren't tested against others. For this record DFT relaxed all but the 128 held atoms of the slab's 299 (GeSi₂₀₃CH₉₄), in a periodic cell of 15.37 by 30.75 Å at 90° (4.73 nm²) that is 25 Å high.", "dft": "Plane-wave PAW DFT in our DFT code, with a cutoff of 510 eV (around which the plane waves fade out), the single k-point (0.25, 0.25), Gaussian smearing of 0.02 eV and a dipole correction. Each gas is one molecule in a box, at the same cutoff. Structures were converged on r²SCAN+rVV10's own forces, to 0.03 eV/Å unless a doubt says otherwise, by our optimiser, in which a learned potential only chooses the next point. Each energy is then a single point with a search for lower electronic states, magnetic ones included. The values in HSE06-D3(BJ), rev-vdW-DF2 and RPBE are such single points on r²SCAN+rVV10's structures, and not those methods' own minima or saddles. RPBE has no dispersion term, so can put a state that dispersion binds, as it does a large adsorbed molecule, far too high.", "search": "Paths were searched with the potential PET-MAD (PET-MAD-S 1.6, learned from r²SCAN without spin), with D3(BJ) added. From 2 choices of reacting atoms it relaxed 190 poses with the bonds half made, tried to climb from 3 of them to saddles, and drove the bonds from 20 other starts, and found 3 paths, repeats included. One of the lowest paths was then tried in DFT. Each saddle has a negative curvature in DFT, and was followed down on both sides. A lower path, or another reaction altogether, may exist.", "clusters": "A value “on a cluster” is the slab's in HSE06-D3(BJ), plus the named method's less HSE06-D3(BJ)'s on CH16GeSi8, which is cut from each structure around the reacting atoms, with H on its 12 cut bonds. A gas is its own cluster. Those runs are our DFT code's, all-electron and scalar-relativistic, with the functionals in x2c-TZVPPall with added diffuse functions, and with no counterpoise correction. CCSD(T) is on restricted Hartree–Fock orbitals, with a frozen core and frozen natural orbitals, in x2c-TZVPPall, and MP2 adds the step to x2c-QZVPPall with diffuse functions, without extrapolating. Whatever the cluster leaves out, such as most of a molecule's binding by dispersion, stays the hybrid's. As a test of the cut, the change from r²SCAN+rVV10 to HSE06-D3(BJ) in the barrier differs by 0.01 eV between cluster and slab, or 0% of that value.", "zero_point_terms": "They are harmonic, from the vibrations of 11 atoms at and around the reacting bonds, with all the others held. Each is for r²SCAN+rVV10's own states, and needn't suit a method whose value is between others."}, "known_errors": ["This sort of step missed our check against measurements. Against 6 measured barriers to the desorption of H₂ from Si, Ge and diamond, and of HCl and HBr from Ge, with zero-point terms added and the lowest of our mechanisms for each, r²SCAN+rVV10 was off by 0.33 eV on average (15% of their mean size), and too high in 4. On the same structures the error was 0.34 eV (15%) in HSE06-D3(BJ), 0.43 eV (19%) in rev-vdW-DF2, 0.49 eV (21%) in RPBE. Of 8 differences over 0.3 eV between those cases, r²SCAN+rVV10 had the right sign in 8, and was off by 0.63 eV (39%) on average. Most of the references rest on desorption peaks with an assumed prefactor, and are uncertain by about 15%. The largest misses, on diamond, are each for one mechanism. ", "In 94 random steps of this kind, a second search with two to four times the tries found a path more than 0.1 eV lower, or one with no barrier, in 6, where barriers averaged 1.0 eV. Six slower ones hadn't ended, and neither search can find a mechanism that wasn't among its routes.", "On our structures, mostly of non-metals, VASP's single points repeated 133 of r²SCAN+rVV10's barriers to 0.008 eV on average (1% of their mean size), and 159 reaction energies to 0.012 eV (1%). A finer k-mesh moved such values by under 0.01 eV on average (under 1%), and by 0.17 eV at most.", "Energies are electronic ones, extrapolated to no smearing, with no zero-point, thermal or entropy terms and no spin–orbit coupling. They hold for this slab and coverage, and the slab's size wasn't varied for this case."], "reacting_bonds": {"site_and_mechanism": "the two groups join and leave", "bonds_to_form": ["C296–H295"], "bonds_to_break": ["Si3–C296", "Ge4–H295"], "pairs_that_the_search_drew_together": ["Si3–H295"]}, "outcome": "One saddle was found on the path.", "values": [{"quantity": "barrier", "definition": "The energy of the saddle less that of the surface before the step.", "eV": {"r²SCAN+rVV10": 2.51, "CCSD(T) on a cluster": 2.76, "HSE06-D3(BJ)": 2.54, "rev-vdW-DF2": 2.31, "RPBE": 2.34, "ωB97M-V on a cluster": 2.8}, "agreement": "The slab's 3 methods with dispersion span 0.23 eV, or 9% of r²SCAN+rVV10's value.", "zero_point_term_to_add_eV": {"r²SCAN+rVV10": -0.08}}, {"quantity": "reverse barrier", "definition": "The energy of the saddle less that of the path's end.", "eV": {"r²SCAN+rVV10": 1.11, "CCSD(T) on a cluster": 1.38, "HSE06-D3(BJ)": 1.18, "rev-vdW-DF2": 1.18, "RPBE": 1.24, "ωB97M-V on a cluster": 1.3}, "agreement": "The slab's 3 methods with dispersion span 0.07 eV, or 6% of r²SCAN+rVV10's value.", "zero_point_term_to_add_eV": {"r²SCAN+rVV10": -0.12}}, {"quantity": "reaction energy", "definition": "The energy of the products apart less that of the surface before the step. It's negative where the step releases energy. The surface after is the lowest of 3 relaxed forms.", "eV": {"r²SCAN+rVV10": 1.56, "CCSD(T) on a cluster": 1.54, "HSE06-D3(BJ)": 1.56, "rev-vdW-DF2": 1.28, "RPBE": 0.99, "ωB97M-V on a cluster": 1.69}, "agreement": "The slab's 3 methods with dispersion agree on the sign, and span 0.28 eV, or 18% of r²SCAN+rVV10's value. RPBE, without dispersion, has the same sign as r²SCAN+rVV10.", "zero_point_term_to_add_eV": {"r²SCAN+rVV10": 0.01}}, {"quantity": "reaction energy before anything leaves", "definition": "The energy of the path's end less that of the surface before the step.", "eV": {"r²SCAN+rVV10": 1.4, "CCSD(T) on a cluster": 1.38, "HSE06-D3(BJ)": 1.36, "rev-vdW-DF2": 1.13, "RPBE": 1.1, "ωB97M-V on a cluster": 1.5}, "agreement": "The slab's 3 methods with dispersion agree on the sign, and span 0.27 eV, or 19% of r²SCAN+rVV10's value. RPBE, without dispersion, has the same sign as r²SCAN+rVV10.", "zero_point_term_to_add_eV": {"r²SCAN+rVV10": 0.04}}, {"quantity": "desorption energy of what leaves", "definition": "The energy of the products apart less that of the path's end. It includes the surface's relaxation afterwards, and no barrier to it was searched for.", "eV": {"r²SCAN+rVV10": 0.16, "CCSD(T) on a cluster": 0.17, "HSE06-D3(BJ)": 0.2, "rev-vdW-DF2": 0.16, "RPBE": -0.11, "ωB97M-V on a cluster": 0.19}, "agreement": "The slab's 3 methods with dispersion agree on the sign, and span 0.04 eV, or 25% of r²SCAN+rVV10's value. RPBE, without dispersion, has the opposite sign to r²SCAN+rVV10.", "zero_point_term_to_add_eV": {"r²SCAN+rVV10": -0.03}}], "rate_constants": {"about": "log₁₀ of rates in s⁻¹ over one saddle at one site, by harmonic transition-state theory. Each takes its method's energies, and r²SCAN+rVV10's quantum vibrations of the atoms that the zero-point terms cover, with those under 50 cm⁻¹ raised to that. The spread is that of the methods with dispersion. It isn't the whole error, since tunnelling, other paths, anharmonic motion and the other atoms' entropy are left out. None is given where a barrier is too low for the theory, or from a molecule that the method binds by under 3kT. They haven't been checked against measurements, and aren't rates of growth or etching.", "tables": [{"of": "From the surface before the step over the saddle.", "rates": [{"celsius": 400, "log10_per_second": {"r²SCAN+rVV10": -4.9, "CCSD(T) on a cluster": -6.7, "HSE06-D3(BJ)": -5.0, "rev-vdW-DF2": -3.3, "RPBE": -3.6, "ωB97M-V on a cluster": -7.0}, "spread_in_decades": 3.7}, {"celsius": 600, "log10_per_second": {"r²SCAN+rVV10": -0.6, "CCSD(T) on a cluster": -2.0, "HSE06-D3(BJ)": -0.8, "rev-vdW-DF2": 0.5, "RPBE": 0.4, "ωB97M-V on a cluster": -2.3}, "spread_in_decades": 2.8}, {"celsius": 800, "log10_per_second": {"r²SCAN+rVV10": 2.0, "CCSD(T) on a cluster": 0.9, "HSE06-D3(BJ)": 1.9, "rev-vdW-DF2": 3.0, "RPBE": 2.9, "ωB97M-V on a cluster": 0.7}, "spread_in_decades": 2.3}, {"celsius": 1000, "log10_per_second": {"r²SCAN+rVV10": 3.9, "CCSD(T) on a cluster": 2.9, "HSE06-D3(BJ)": 3.8, "rev-vdW-DF2": 4.7, "RPBE": 4.6, "ωB97M-V on a cluster": 2.7}, "spread_in_decades": 2.0}]}]}, "notes": ["HSE06-D3(BJ)'s values, and those on a cluster that build on them, are less sure, since the program warned of the path's end and the surface after the step (dispersion reference change)."], "states": {"about": "All of these are r²SCAN+rVV10's, unless a key names another method. An atom's number is its place in the cell, and a bonded neighbour is any atom within about 1.3 times the sum of the covalent radii, which at a saddle can be a mere contact. Energies count from the surface before the step, with any arriving gas far away. An imaginary wavenumber is from DFT's curvature along a direction that the optimiser's model gave, so its size is a lower limit. Stiff vibrations are the harmonic ones above 1300 cm⁻¹, of the atoms around the reacting bonds alone. Bader's charges are left out where their basins were doubtful, and on a slab with covalent bonds between like atoms, where their signs can mislead. Löwdin's are on another scale, and are too positive by the electrons that their orbitals miss, as their mean shows. A slab's gap and edges are those of the whole thin slab at its k-points, surface states and underside included, so they aren't the material's own. Those points omit Γ, so they can overstate even the slab's gap, and serve only to compare states. Where a molecule has no bound empty level, its LUMO is a state of its box. The dipole is the whole cell's, and is positive where its positive end is on top.", "in_order": [{"state": "the surface before the step", "is": "a minimum", "energy_eV": 0.0, "lengths_Å": {"C296–H295": 3.66, "Si3–C296": 1.88, "Ge4–H295": 1.54, "Si3–H295": 3.31}, "stiff_vibrations_per_cm": [1445, 1447, 2034, 3017, 3102, 3109], "bonded_neighbours_Å": {"Si3": "C296 1.88, Si27 2.44, Si31 2.46, Ge4 2.47", "Ge4": "H295 1.54, Si3 2.47, Si28 2.48, Si32 2.50", "H295": "Ge4 1.54", "C296": "H297 1.09, H298 1.09, H299 1.09, Si3 1.88"}, "loewdin_charges_e": {"Si3": 0.41, "Ge4": 0.02, "H295": -0.02, "C296": -0.73, "mean of all atoms": 0.04}, "gap_eV": {"r²SCAN+rVV10": 1.42, "HSE06-D3(BJ)": 1.85}, "band_edges_from_the_vacuum_eV": {"r²SCAN+rVV10": {"highest_filled": -5.23, "lowest_empty": -3.81}, "HSE06-D3(BJ)": {"highest_filled": -5.47, "lowest_empty": -3.61}}, "dipole_e_Å": 0.61}, {"state": "the path's start", "is": "a minimum", "energy_eV": 0.0, "lengths_Å": {"C296–H295": 3.65, "Si3–C296": 1.88, "Ge4–H295": 1.54, "Si3–H295": 3.31}}, {"state": "the saddle", "is": "a saddle", "energy_eV": 2.51, "lengths_Å": {"C296–H295": 1.41, "Si3–C296": 2.13, "Ge4–H295": 2.01, "Si3–H295": 1.7}, "angles_deg": {"Si3–C296–H295": 53, "Ge4–H295–C296": 170}, "imaginary_wavenumber_per_cm": 1191, "stiff_vibrations_per_cm": [1430, 1456, 1483, 3001, 3084, 3139], "bonded_neighbours_Å": {"Si3": "H295 1.70, C296 2.13, Si27 2.43, Si31 2.45, Ge4 2.50", "Ge4": "Si3 2.50, Si32 2.53, Si28 2.54", "H295": "Si3 1.70", "C296": "H298 1.09, H297 1.09, H299 1.10, Si3 2.13"}, "loewdin_charges_e": {"Si3": 0.36, "Ge4": -0.24, "H295": 0.2, "C296": -0.66, "mean of all atoms": 0.04}, "gap_eV": {"r²SCAN+rVV10": 1.15, "HSE06-D3(BJ)": 1.51}, "dipole_e_Å": 0.73}, {"state": "the path's end", "is": "a minimum", "energy_eV": 1.4, "lengths_Å": {"C296–H295": 1.09, "Si3–C296": 3.75, "Ge4–H295": 4.34, "Si3–H295": 3.43}, "bonded_neighbours_Å": {"Si3": "Si27 2.39, Si31 2.44, Ge4 2.39", "Ge4": "Si3 2.39, Si28 2.55, Si32 2.56", "H295": "C296 1.09", "C296": "H297 1.09, H298 1.09, H299 1.09, H295 1.09"}, "loewdin_charges_e": {"Si3": 0.23, "Ge4": -0.17, "H295": 0.2, "C296": -0.64, "mean of all atoms": 0.04}, "gap_eV": {"r²SCAN+rVV10": 0.89, "HSE06-D3(BJ)": 1.24}, "dipole_e_Å": 0.43}, {"state": "the surface after the step", "is": "a minimum", "bonded_neighbours_Å": {"Si3": "Ge4 2.38, Si27 2.39, Si31 2.44", "Ge4": "Si3 2.38, Si28 2.55, Si32 2.55"}, "loewdin_charges_e": {"Si3": 0.22, "Ge4": -0.17, "mean of all atoms": 0.04}, "gap_eV": {"r²SCAN+rVV10": 0.87, "HSE06-D3(BJ)": 1.21}, "band_edges_from_the_vacuum_eV": {"r²SCAN+rVV10": {"highest_filled": -4.99, "lowest_empty": -4.13}, "HSE06-D3(BJ)": {"highest_filled": -5.15, "lowest_empty": -3.94}}, "dipole_e_Å": 0.39}, {"state": "the leaving gas", "is": "a molecule of CH₄", "lengths_Å": {"C296–H295": 1.09}, "bonded_neighbours_Å": {"H295": "C296 1.09", "C296": "H295 1.09, H297 1.09, H298 1.09, H299 1.09"}, "loewdin_charges_e": {"H295": 0.21, "C296": -0.65, "mean of all atoms": 0.04}, "homo_lumo_gap_eV": {"r²SCAN+rVV10": 9.74, "HSE06-D3(BJ)": 10.18}}]}, "structures": {"about": "Positions in Å of the reacting groups and the atoms that hold them, with the vacuum along +z. The slab is periodic in its plane, so two bonded atoms may be printed a cell apart. The minima and saddles are r²SCAN+rVV10's.", "the path's start": "Si3 8.34 15.07 14.95; Ge4 10.81 15.07 14.94; Si27 7.75 13.14 13.57; Si28 11.47 13.11 13.57; Si31 7.80 17.17 13.80; Si32 11.42 17.21 13.80; H295 11.32 15.07 16.40; C296 7.69 15.07 16.72; H297 8.04 14.18 17.26; H298 8.03 15.96 17.25; H299 6.60 15.06 16.72", "the saddle": "Si3 8.51 15.08 14.69; Ge4 10.97 15.06 15.16; Si27 7.75 13.07 13.55; Si28 11.47 13.13 13.60; Si31 7.80 17.24 13.78; Si32 11.41 17.17 13.83; H295 9.26 15.09 16.21; C296 7.95 15.11 16.74; H297 8.14 14.23 17.35; H298 8.12 16.03 17.30; H299 6.89 15.09 16.45", "the path's end": "Si3 8.69 15.05 14.46; Ge4 10.96 15.06 15.21; Si27 7.71 13.05 13.58; Si28 11.48 13.13 13.62; Si31 7.81 17.22 13.77; Si32 11.42 17.16 13.83; H295 7.42 16.45 17.32; C296 6.37 16.23 17.15; H297 5.91 15.94 18.09; H298 5.87 17.13 16.77; H299 6.26 15.43 16.43"}, "run_times": ["relaxations with the learned potential PET-MAD and D3(BJ) (299 atoms): 101 s on 8 vCPUs (Intel Xeon).", "search for the step's paths with the learned potential PET-MAD and D3(BJ) (299 atoms): 5,633 s on 16 vCPUs (AMD EPYC).", "r²SCAN+rVV10 relaxation in our DFT code, with the learned potential PET-MAD choosing the steps, 4 runs (294 to 299 atoms): 152 to 380 s each on 16 vCPUs (AMD EPYC, Intel Xeon).", "a run of our DFT code that needed more memory, 12 runs (294 to 299 atoms): 189 to 657 s each on 16 vCPUs (AMD EPYC, Intel Xeon).", "r²SCAN+rVV10 single point in our DFT code, with a search for lower electronic states, 8 runs (294 to 299 atoms): 209 to 743 s each on 32 vCPUs (AMD EPYC, AMD EPYC 9755, Intel Xeon).", "r²SCAN+rVV10 search for saddles and their ends in our DFT code, with the learned potential PET-MAD choosing the steps (299 atoms): 7,309 s on 16 vCPUs (Intel Xeon).", "r²SCAN+rVV10 relaxation of a molecule in our DFT code, with the learned potential PET-MAD choosing the steps (5 atoms): 32 s on 8 vCPUs (Intel Xeon).", "r²SCAN+rVV10 single point of a molecule in our DFT code, with a search for lower electronic states (5 atoms): 45 s on 8 vCPUs (Intel Xeon).", "rev-vdW-DF2 single point of a molecule in our DFT code, with a search for lower electronic states (5 atoms): 11 s on 8 vCPUs (AMD EPYC).", "RPBE single point of a molecule in our DFT code, with a search for lower electronic states (5 atoms): 5 s on 8 vCPUs (AMD EPYC).", "HSE06-D3(BJ) single point of a molecule in our DFT code, with a search for lower electronic states (5 atoms): 11 s on 8 vCPUs (AMD EPYC).", "rev-vdW-DF2 single point in our DFT code, with a search for lower electronic states (299 atoms): 297 s on 32 vCPUs (Intel Xeon).", "RPBE single point in our DFT code, with a search for lower electronic states (299 atoms): 317 s on 16 vCPUs (Intel Xeon).", "HSE06-D3(BJ) single point in our DFT code, with a search for lower electronic states (299 atoms): 2,957 s on 32 vCPUs (AMD EPYC 9755).", "rev-vdW-DF2 single points on 3 structures in our DFT code, with a search for lower electronic states (299 atoms): 764 s on 32 vCPUs (AMD EPYC 9755).", "RPBE single points on 3 structures in our DFT code, with a search for lower electronic states (299 atoms): 1,597 s on 16 vCPUs (Intel Xeon).", "HSE06-D3(BJ) single points on 3 structures in our DFT code, with a search for lower electronic states (299 atoms): 3,913 s on 32 vCPUs (Intel Xeon).", "r²SCAN+rVV10 force constants by finite differences in our DFT code, 4 runs (294 to 299 atoms): 1,898 to 7,062 s each on 16 vCPUs (AMD EPYC, Intel Xeon).", "r²SCAN+rVV10 force constants by finite differences in our DFT code (5 atoms): 54 s on 8 vCPUs (AMD EPYC).", "single points of a molecule or a capped cluster in HSE06-D3(BJ), ωB97M-V, r²SCAN+rVV10, in a triple-zeta basis, in our DFT code, 5 runs (5 to 26 atoms): 7 to 82 s each on 8 vCPUs (Intel Xeon).", "CCSD(T) of a molecule or a capped cluster in a triple-zeta basis, with MP2 in a quadruple-zeta one, in our DFT code, 4 runs (21 to 26 atoms): 103 to 392 s each on 32 vCPUs (AMD EPYC, Intel Xeon).", "CCSD(T) of a molecule or a capped cluster in a triple-zeta basis, with MP2 in a quadruple-zeta one, in our DFT code (5 atoms): 7 s on 8 vCPUs (Intel Xeon)."]}